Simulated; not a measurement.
{"series": "Core levels after adsorption of water and the alcohols, ROH, on bare GaN(10-10)", "what_changes": "the group R", "about": "These values are gathered from the members' own records, and the series may have further members that aren't given here. A pair of members is compared in the methods that have both. The methods disagree on it if two put it in opposite orders, each by more than any stated margin, and it's otherwise too close to tell if one is within that margin. Signs are counted likewise. A percentage is null where the mean size is within the margin. Agreement between methods doesn't show that they're right.", "quantities": [{"quantity": "O 1s binding energy from the clean face's vacuum level, in eV", "methods_and_checks": ["Plane-wave PAW DFT in VASP 6.6.1, as the difference of total energies with and without a core hole, corrected on a surface for the hole's periodic images. Each functional takes the same structure, which r²SCAN+rVV10 in our DFT code relaxed, mostly from a learned potential's proposal. Each element's binding energies are tied to one measured line, so the functionals' agreement on their size shows little, and it's their changes between members that test them. The runs have a frozen core, and on our test molecules r²SCAN's 2p shifts of Al, Si, P and S were on average 6 to 7% larger than all-electron PySCF's, by up to 0.6 eV, and some metals' were off by as large a share or more. A small shift whose initial- and final-state parts nearly cancel can be off by a larger one. A member with unlike atoms of an element gives the sort that its note names. Unless the quantity names an element, that atom can be of another element from one member to the next, as the one that binds comes first. Outside metals each face has its own zero, its vacuum level, so a change of binding energy between faces includes that of their potentials, and spectra wouldn't show it as it stands. Members can differ in their site and coverage, and their own records have the known errors."], "members": [{"member": "MeOH", "note": "1s of O in MeOH, bonded to H and C, and to Ga of the surface; its sort is unchecked against measurements", "r²SCAN": 539.48, "HSE06": 539.48, "PBEsol": 539.45}, {"member": "EtOH", "note": "1s of O in EtOH (which has no bond to the surface), bonded to H and C; its sort is unchecked against measurements", "r²SCAN": 536.62, "HSE06": 536.57, "PBEsol": 536.64}, {"member": "iPrOH", "note": "1s of O in iPrOH, bonded to H and C, and to Ga of the surface; its sort is unchecked against measurements", "r²SCAN": 537.49, "HSE06": 537.45, "PBEsol": 537.56}], "agreement": {"margin": 0.1, "all methods": {"on_each_member's_sign": {"agree": 3, "disagree": 0}, "on_each_pair's_order": {"agree": 3, "disagree": 0}}, "HSE06 against r²SCAN": {"on_each_member's_sign": {"agree": 3, "disagree": 0}, "on_each_pair's_order": {"agree": 3, "disagree": 0}, "mean_difference": -0.03, "mean_absolute_difference_as_percent_of_the_mean_size": 0.0, "mean_absolute_difference_in_changes_between_members_as_percent_of_their_mean_size": 1.7}, "PBEsol against r²SCAN": {"on_each_member's_sign": {"agree": 3, "disagree": 0}, "on_each_pair's_order": {"agree": 3, "disagree": 0}, "mean_difference": 0.02, "mean_absolute_difference_as_percent_of_the_mean_size": 0.0, "mean_absolute_difference_in_changes_between_members_as_percent_of_their_mean_size": 3.5}}}, {"quantity": "shift of the named atom's line from the free molecule's, in eV", "methods_and_checks": ["Plane-wave PAW DFT in VASP 6.6.1, as the difference of total energies with and without a core hole, corrected on a surface for the hole's periodic images. Each functional takes the same structure, which r²SCAN+rVV10 in our DFT code relaxed, mostly from a learned potential's proposal. Each element's binding energies are tied to one measured line, so the functionals' agreement on their size shows little, and it's their changes between members that test them. The runs have a frozen core, and on our test molecules r²SCAN's 2p shifts of Al, Si, P and S were on average 6 to 7% larger than all-electron PySCF's, by up to 0.6 eV, and some metals' were off by as large a share or more. A small shift whose initial- and final-state parts nearly cancel can be off by a larger one. A member with unlike atoms of an element gives the sort that its note names. Unless the quantity names an element, that atom can be of another element from one member to the next, as the one that binds comes first. Outside metals each face has its own zero, its vacuum level, so a change of binding energy between faces includes that of their potentials, and spectra wouldn't show it as it stands. Members can differ in their site and coverage, and their own records have the known errors."], "members": [{"member": "MeOH", "note": "1s of O in MeOH, bonded to H and C, and to Ga of the surface; counted from free MeOH's O bonded to H and C; its sort is unchecked against measurements", "r²SCAN": 0.38, "HSE06": 0.38, "PBEsol": 0.27}, {"member": "EtOH", "note": "1s of O in EtOH (which has no bond to the surface), bonded to H and C; counted from free EtOH's O bonded to H and C; its sort is unchecked against measurements", "r²SCAN": -2.14, "HSE06": -2.19, "PBEsol": -2.19}, {"member": "iPrOH", "note": "1s of O in iPrOH, bonded to H and C, and to Ga of the surface; counted from free iPrOH's O bonded to H and C; its sort is unchecked against measurements", "r²SCAN": -1.0, "HSE06": -1.04, "PBEsol": -1.0}], "agreement": {"margin": 0.1, "all methods": {"on_each_member's_sign": {"agree": 3, "disagree": 0}, "on_each_pair's_order": {"agree": 3, "disagree": 0}}, "HSE06 against r²SCAN": {"on_each_member's_sign": {"agree": 3, "disagree": 0}, "on_each_pair's_order": {"agree": 3, "disagree": 0}, "mean_difference": -0.03, "mean_absolute_difference_as_percent_of_the_mean_size": 2.6, "mean_absolute_difference_in_changes_between_members_as_percent_of_their_mean_size": 2.0}, "PBEsol against r²SCAN": {"on_each_member's_sign": {"agree": 3, "disagree": 0}, "on_each_pair's_order": {"agree": 3, "disagree": 0}, "mean_difference": -0.0533, "mean_absolute_difference_as_percent_of_the_mean_size": 4.5, "mean_absolute_difference_in_changes_between_members_as_percent_of_their_mean_size": 4.4}}}, {"quantity": "C 1s binding energy from the clean face's vacuum level, in eV", "methods_and_checks": ["Plane-wave PAW DFT in VASP 6.6.1, as the difference of total energies with and without a core hole, corrected on a surface for the hole's periodic images. Each functional takes the same structure, which r²SCAN+rVV10 in our DFT code relaxed, mostly from a learned potential's proposal. Each element's binding energies are tied to one measured line, so the functionals' agreement on their size shows little, and it's their changes between members that test them. The runs have a frozen core, and on our test molecules r²SCAN's 2p shifts of Al, Si, P and S were on average 6 to 7% larger than all-electron PySCF's, by up to 0.6 eV, and some metals' were off by as large a share or more. A small shift whose initial- and final-state parts nearly cancel can be off by a larger one. A member with unlike atoms of an element gives the sort that its note names. Unless the quantity names an element, that atom can be of another element from one member to the next, as the one that binds comes first. Outside metals each face has its own zero, its vacuum level, so a change of binding energy between faces includes that of their potentials, and spectra wouldn't show it as it stands. Members can differ in their site and coverage, and their own records have the known errors."], "members": [{"member": "MeOH", "note": "1s of C in MeOH, bonded to 3 H and O; its sort is unchecked against measurements", "r²SCAN": 292.16, "HSE06": 292.22, "PBEsol": 292.0}, {"member": "EtOH", "note": "1s of C in EtOH (which has no bond to the surface), bonded to 2 H, O and C; its sort is unchecked against measurements", "r²SCAN": 291.17, "HSE06": 291.24, "PBEsol": 291.09}, {"member": "iPrOH", "note": "1s of C in iPrOH, bonded to H, O and 2 C; its sort is unchecked against measurements", "r²SCAN": 291.75, "HSE06": 291.81, "PBEsol": 291.73}], "agreement": {"margin": 0.1, "all methods": {"on_each_member's_sign": {"agree": 3, "disagree": 0}, "on_each_pair's_order": {"agree": 3, "disagree": 0}}, "HSE06 against r²SCAN": {"on_each_member's_sign": {"agree": 3, "disagree": 0}, "on_each_pair's_order": {"agree": 3, "disagree": 0}, "mean_difference": 0.0633, "mean_absolute_difference_as_percent_of_the_mean_size": 0.0, "mean_absolute_difference_in_changes_between_members_as_percent_of_their_mean_size": 1.0}, "PBEsol against r²SCAN": {"on_each_member's_sign": {"agree": 3, "disagree": 0}, "on_each_pair's_order": {"agree": 3, "disagree": 0}, "mean_difference": -0.0867, "mean_absolute_difference_as_percent_of_the_mean_size": 0.0, "mean_absolute_difference_in_changes_between_members_as_percent_of_their_mean_size": 14.1}}}, {"quantity": "shift from the substrate's own line, of a surface atom that the species has changed, in eV", "methods_and_checks": ["Plane-wave PAW DFT in VASP 6.6.1, as the difference of total energies with and without a core hole, corrected on a surface for the hole's periodic images. Each functional takes the same structure, which r²SCAN+rVV10 in our DFT code relaxed, mostly from a learned potential's proposal. Each element's binding energies are tied to one measured line, so the functionals' agreement on their size shows little, and it's their changes between members that test them. The runs have a frozen core, and on our test molecules r²SCAN's 2p shifts of Al, Si, P and S were on average 6 to 7% larger than all-electron PySCF's, by up to 0.6 eV, and some metals' were off by as large a share or more. A small shift whose initial- and final-state parts nearly cancel can be off by a larger one. A member with unlike atoms of an element gives the sort that its note names. Unless the quantity names an element, that atom can be of another element from one member to the next, as the one that binds comes first. Outside metals each face has its own zero, its vacuum level, so a change of binding energy between faces includes that of their potentials, and spectra wouldn't show it as it stands. Members can differ in their site and coverage, and their own records have the known errors."], "members": [{"member": "MeOH", "note": "2p3/2 of surface Ga bonded to 3 N, and to O of the species; its sort is unchecked against measurements", "r²SCAN": 0.51, "HSE06": 0.55, "PBEsol": 0.48}, {"member": "iPrOH", "note": "2p3/2 of surface Ga bonded to 3 N, and to O of the species; its sort is unchecked against measurements", "r²SCAN": 0.32, "HSE06": 0.36, "PBEsol": 0.3}], "agreement": {"margin": 0.1, "all methods": {"on_each_member's_sign": {"agree": 2, "disagree": 0}, "on_each_pair's_order": {"agree": 1, "disagree": 0}}, "HSE06 against r²SCAN": {"on_each_member's_sign": {"agree": 2, "disagree": 0}, "on_each_pair's_order": {"agree": 1, "disagree": 0}, "mean_difference": 0.04, "mean_absolute_difference_as_percent_of_the_mean_size": 9.6, "mean_absolute_difference_in_changes_between_members_as_percent_of_their_mean_size": 0.0}, "PBEsol against r²SCAN": {"on_each_member's_sign": {"agree": 2, "disagree": 0}, "on_each_pair's_order": {"agree": 1, "disagree": 0}, "mean_difference": -0.025, "mean_absolute_difference_as_percent_of_the_mean_size": 6.0, "mean_absolute_difference_in_changes_between_members_as_percent_of_their_mean_size": 5.3}}}]}